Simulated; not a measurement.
{"step": "AlH2(N(CH3)3)* → AlH(N(CH3)3)* + H*", "face": "Mo(110)", "about": "Part of a network of reactions for the thermal atomic layer deposition of Mo on itself. The slab was cut from the crystal at rev-vdW-DF2's lattice (a = 3.149 Å), and is 6.7 Å thick, with its lowest 50% of atoms held. In rev-vdW-DF2's tests of this slab with Cl, CO and an adatom, a finer k-mesh than the energies' moved an energy of adsorption by up to 0.03 eV (1.5%), a wider cell (where the site was the same) by 0.02 eV (0.8%), and more held layers by 0.02 eV (0.9%), where the percentages are of those energies' mean size. ", "method": "Plane-wave PAW DFT in our DFT code. rev-vdW-DF2 made the structures and vibrations, from starts that learned potentials proposed, and r²SCAN+rVV10, optB88-vdW and RPBE are single points on those structures. optB88-vdW is close kin to rev-vdW-DF2, so their agreement shows little, and RPBE has no dispersion, so it binds large fragments too weakly. A star marks what is adsorbed. Each fragment is alone in its cell on a clean face, where a film that grows is crowded and rough. Energies are electronic, with no zero-point energy unless they say so. The slab is Mo64, with its lowest 32 atoms held, in a cell of 1.12 nm² by 25 Å, with a dipole correction. Its k-mesh is 2×2 shifted for structures and 3×3 for energies, which are extrapolated from a Gaussian smearing of 0.2 eV. Each energy had a search for lower electronic states. rev-vdW-DF2's also tested for a magnet, and the other methods have spin only where it found one. Wavenumbers are with the slab held still, so by the reduced mass the stretch of a bond to one of its atoms is too low, by up to about half where that atom is much the lighter. Reactants and products are each at their lowest found, and apart, from runs that aren't among those timed here. Atoms count as bonded within 1.22 times the sum of their covalent radii plus 0.1 Å, and hollows of different stacking aren't told apart.", "search": "The learned potential PET-MAD began 18 scans and 40 guesses with the bonds half made, and refined the lowest, which it also tried at 24 other places. Another learned potential climbed from 32 copies of the lowest tops. DFT tried 2 of the lowest paths, and a lower one may exist. Moves between sites and conformers are taken to be faster than the step. One calculator jumped between all these structures, which is the likely cause of any warning on its trajectory's energy.", "known_errors": ["Against 15 barriers of small molecules on Ru, Rh, Ir and NiAl, derived from measurements (three are those of functionals that match molecular beams, one of them RPBE), the mean absolute error was 0.41 eV (46% of the mean size) in rev-vdW-DF2, 0.50 (55%) in r²SCAN+rVV10, 0.35 (39%) in optB88-vdW and 0.16 (18%) in RPBE. On average rev-vdW-DF2 put the 7 from the gas 0.56 eV (77%) too low, the 5 splittings on the surface 0.29 eV (31%) too low and the 3 recombinations 0.28 eV (22%) too high. In rev-vdW-DF2, 29 differences between them of over 0.2 eV (0.87 on average) were 58% off, and 86% had the right sign. So rev-vdW-DF2 missed our pass mark (0.2 eV and 25%, with differences under 50% off and 85% right in sign). RPBE met it. Trends between faces are barely tested. No measured case had a halogen, a precursor or a large ligand, or was on Mo or a silicide.", "In all 26 whole reactions that were checked against tabulated enthalpies (of metal halides, carbonyls and RuO₄), all four methods put the way from the gaseous precursor to the film too far uphill, by a mean 1.6 to 1.9 eV a molecule (47% to 57% of the mean size). Their spread doesn't show this error, and how it's shared among the steps is unknown.", "A random 162 steps were searched again on PET-MAD alone, about three times as hard and from another seed. In rev-vdW-DF2 its top was over 0.1 eV lower (about 14% of a typical barrier) in 24, and that much higher in 11. Only 10 of the lower ones were converged saddles that lead to the products, and those were at most 0.5 eV lower.", "As a test of the program alone, VASP made r²SCAN+rVV10 single points on the same structures for 1099 steps of smaller fragments without spin. Its barriers differed from our DFT code's by a mean 0.004 eV (0.6% of their mean size), and by at most 0.03."], "outcome": "On the lowest proposed path DFT found no saddle, and its start relaxed straight to the products. The top is no stationary point: DFT relaxed it with its reacting coordinates held where PET-MAD's path was highest, and with springs on any other bond within the adsorbate that was about to part.", "top_above_the_reactants_eV": {"r²SCAN+rVV10": -0.01, "optB88-vdW": 0.06, "RPBE": 0.06}, "reaction_energy_eV": {"rev-vdW-DF2": -0.19, "r²SCAN+rVV10": -0.22, "optB88-vdW": -0.16, "RPBE": -0.2, "range": "0.06 eV, 31% of their mean size (0.06 eV without RPBE)", "signs": "agree"}, "rates": {"about": "By transition-state theory, at kT/h over the highest in free energy of the top and the two sides, with no tunnelling, diffusion or count of equivalent paths. Where two fragments meet, a constant is per site, and is to be multiplied by both coverages. The adsorbate's atoms vibrate harmonically on a rigid slab, with imaginary modes and those under 50 cm⁻¹ raised to that, which understates the entropy of what is loosely bound.", "°C": [200, 300, 400], "forward": {"rev-vdW-DF2_zero_point_change_to_the_top_eV": -0.06, "rev-vdW-DF2_prefactor_over_the_top_at_300_°C_per_s": "2.5e+12", "log10_rate_constant_per_s": {"rev-vdW-DF2": [12.8, 12.8, 12.7], "r²SCAN+rVV10": [13.0, 13.0, 13.0], "optB88-vdW": [12.3, 12.4, 12.4], "RPBE": [12.3, 12.4, 12.4], "range": [0.7, 0.6, 0.6], "range_without_RPBE": [0.7, 0.6, 0.6]}}, "backward": {"rev-vdW-DF2_zero_point_change_to_the_top_eV": -0.06, "rev-vdW-DF2_prefactor_over_the_top_at_300_°C_per_s": "2.7e+12", "log10_rate_constant_per_s": {"rev-vdW-DF2": [10.9, 11.2, 11.4], "r²SCAN+rVV10": [10.7, 11.1, 11.4], "optB88-vdW": [10.7, 11.0, 11.3], "RPBE": [10.3, 10.7, 11.0], "range": [0.6, 0.5, 0.4], "range_without_RPBE": [0.2, 0.2, 0.1]}}}, "in_rev-vdW-DF2": {"apart": {"AlH2(N(CH3)3)*": "Al to 3 Mo; H to 1 Mo (×2)", "AlH(N(CH3)3)*": "Al to 4 Mo; H to 1 Mo", "H*": "H to 3 Mo"}, "along_the_path": {"top": {"eV_against_the_top_on_the_structures_mesh": 0.0, "parting_Al1–H15_Å": 2.05, "bonded": "Al to 4 Mo; H to 2 Mo; H to 1 Mo"}, "after": {"eV_against_the_top_on_the_structures_mesh": -0.1, "parting_Al1–H15_Å": 2.61, "bonded": "Al to 4 Mo; H to 3 Mo (×2)"}}, "at_the_top": {"bonds_to_the_slab_Å": {"Al1–Mo(s)": [2.54, 2.55, 2.73, 3.14], "H15–Mo(s)": [1.89, 2.16], "H16–Mo(s)": [1.89]}, "own_bonds_Å": {"Al1–N6": 2.03, "C2–N6": 1.49, "N6–C7": 1.49, "N6–C11": 1.49, "Al1–H16": 1.89}, "bader_charge_e": 0.09, "bader_charges_e": {"Al1": 1.29, "C2": 0.27, "N6": -1.16, "C7": 0.28, "C11": 0.28}, "work_function_eV": {"clean": 4.84, "with_it": 2.94}, "d_band_centre_of_the_bonded_atoms_when_clean_eV": -0.21, "largest_move_of_a_slab_atom_Å": 0.09, "wavenumbers_cm-1": "38 41 54 125 139 158 194 235 236 256 286 287 313 393 408 410 526 581 747 795 975 977 1036 1081 1084 1220 1224 1227 1336 1370 1393 1395 1424 1430 1431 1434 1452 1453 1461 2924 2927 2931 3011 3011 3012 3037 3038 3042", "structure_Å": "Al1 0.00 0.00 1.93; C2 -0.83 -0.93 4.49; H3 -0.70 -1.03 5.58; H4 -0.94 -1.91 4.03; H5 -1.74 -0.34 4.28; N6 0.35 -0.24 3.91; C7 1.58 -1.05 4.14; H8 1.46 -2.03 3.68; H9 2.44 -0.54 3.69; H10 1.74 -1.17 5.23; C11 0.51 1.11 4.51; H12 0.68 1.02 5.60; H13 -0.39 1.71 4.32; H14 1.37 1.62 4.04; H15 1.97 0.25 1.40; H16 0.34 -1.81 1.50; Mo(s) -1.64 1.17 0.08; Mo(s) -0.75 -1.48 0.00; Mo(s) 1.16 1.21 0.00; Mo(s) 2.07 -1.45 0.06"}}, "notes": ["Past the top further bonds part, to give Al(N(CH3)3)* + 2 H*, so the path doesn't end at the equation's products, and any backward rate follows only from detailed balance."], "run_times": ["a search for a fragment's poses with the learned potential PET-MAD (80 atoms): 489 s on 16 vCPUs (AMD EPYC).", "a search for a step's saddles with the learned potential PET-MAD (80 atoms): 870 s on 16 vCPUs (Intel Xeon).", "rev-vdW-DF2 search for a saddle and its ends in our DFT code, with the learned potential PET-MAD choosing the steps, 2 runs (80 atoms): 115 to 963 s each on 16 vCPUs (AMD EPYC).", "rev-vdW-DF2 relaxation of a slab in our DFT code (64 atoms): 29 s on 16 vCPUs (AMD EPYC).", "rev-vdW-DF2 single point on a slab in our DFT code, with a search for lower electronic states, 3 runs (64 to 80 atoms): 20 to 538 s each on 16 vCPUs (AMD EPYC).", "r²SCAN+rVV10 single point on a slab in our DFT code, with a search for lower electronic states, 2 runs (64 to 80 atoms): 149 to 166 s each on 16 vCPUs (AMD EPYC).", "optB88-vdW single point on a slab in our DFT code, with a search for lower electronic states, 2 runs (64 to 80 atoms): 41 to 87 s each on 16 vCPUs (AMD EPYC).", "RPBE single point on a slab in our DFT code, with a search for lower electronic states, 2 runs (64 to 80 atoms): 45 to 57 s each on 16 vCPUs (AMD EPYC).", "searches for saddles and their ends with a learned potential, and not DFT (80 atoms): 21 s on one shared H100.", "rev-vdW-DF2 force constants of an adsorbate by finite differences in our DFT code, 3 runs (80 atoms): 435 to 1,616 s each on 16 vCPUs (AMD EPYC, Intel Xeon)."]}